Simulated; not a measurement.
{"formula": "KBS2O8", "space_group": "P4/ncc", "property": "dielectric response", "method": {"name": "r²SCAN perturbation theory, at 0 K", "program": "dft", "known_error": "In our tests against measurements, in r²SCAN, electronic permittivities of main-group and closed-shell compounds were typically 4% too high (65 crystals), and static ones under 20 were 4% off (85, mostly measured at room temperature)."}, "notes": ["The indices and the reflectance, at normal incidence, hold well below the gap and above the vibrations, and the polarisability is by Clausius and Mossotti's relation. A single permittivity is a mean over directions, and the single index and the reflectance follow from the mean electronic permittivity. The principal indices are listed lowest first, and the birefringence is their spread.", "Tensors have x along a and y in the plane of a and b, and a Born tensor is that of the atom at its site's listed position, with a row for each direction of the field. An element's sites are numbered in the structure's order.", "The listed frequencies are harmonic, at Γ and transverse, with each degenerate set given once. Stability away from Γ wasn't calculated.", "The remaining notes are on the crystal's structure and ground state.", "The gap in r²SCAN is typically 20 to 30% too narrow, by our tests."], "values": {"static_permittivity": 5.08, "electronic_permittivity": 2.37, "ionic_permittivity": 2.71, "refractive_index": 1.54, "principal_refractive_indices": [1.531, 1.531, 1.557], "birefringence": 0.026, "reflectance_below_the_gap": 0.045, "electronic_polarisability_Å3_per_formula_unit": 11.3, "static_permittivity_tensor": [[4.92, 0, 0], [0, 4.92, 0], [0, 0, 5.4]], "electronic_permittivity_tensor": [[2.34, 0, 0], [0, 2.34, 0], [0, 0, 2.42]], "born_charges_e": [{"site": "K", "mean": 1.31, "tensor": [[1.36, 0.02, 0], [-0.02, 1.36, 0], [0, 0, 1.2]]}, {"site": "B", "mean": 2.58, "tensor": [[2.27, -0.6, 0], [0.6, 2.27, 0], [0, 0, 3.21]]}, {"site": "S", "mean": 3.51, "tensor": [[3.41, -0.37, 0.23], [-0.37, 3.41, 0.23], [-0.29, -0.29, 3.7]]}, {"site": "O1", "mean": -1.18, "tensor": [[-1.67, -0.18, -0.36], [-0.02, -0.86, -0.06], [-0.22, -0.04, -1.01]]}, {"site": "O2", "mean": -1.54, "tensor": [[-1.3, -0.36, -0.56], [-0.54, -1.39, -0.66], [-0.63, -0.83, -1.94]]}], "infrared_active_frequencies_cm-1": [83, 96, 112, 114, 134, 141, 187, 234, 255, 292, 383, 406, 465, 540, 552, 580, 614, 662, 873, 876, 897, 943, 987, 1017, 1207, 1367, 1410], "permittivity_that_each_adds": [0.15, 0.42, 0.04, 0.23, 0.06, 0.52, 0.05, 0.02, 0.0, 0.01, 0.0, 0.0, 0.01, 0.04, 0.35, 0.0, 0.09, 0.04, 0.0, 0.25, 0.0, 0.02, 0.01, 0.27, 0.03, 0.06, 0.01], "other_optical_frequencies_cm-1": [55, 62, 71, 87, 100, 106, 119, 128, 129, 144, 146, 154, 160, 175, 176, 189, 214, 231, 234, 237, 244, 256, 294, 301, 301, 305, 305, 378, 380, 383, 404, 457, 457, 458, 458, 469, 532, 538, 543, 557, 563, 571, 585, 609, 611, 614, 623, 624, 636, 637, 657, 743, 750, 865, 870, 872, 877, 899, 938, 983, 1007, 1028, 1049, 1051, 1065, 1099, 1107, 1205, 1216, 1220, 1234, 1251, 1346, 1348, 1366, 1383], "highest_polar_longitudinal_frequency_cm-1": 1421}, "structure": {"origin_choice": 2, "cell": {"a": 9.002, "c": 7.438}, "sites": [["K", "4c", 0.25, 0.25, 0.0654], ["B", "4b", 0.75, 0.25, 0], ["S", "8f", 0.0944, 0.9056, 0.25], ["O", "16g", 0.049, 0.1217, 0.8257], ["O", "16g", 0.118, 0.7188, 0.8905]], "relaxed_in": "r²SCAN", "starting_structure": "a calculated one from the Materials Project"}, "ground_state": {"method": "r²SCAN", "program": "dft", "energy_above_hull_meV_per_atom": 0, "magnetic_order": "none"}, "notes_on_the_results": {"notes": ["Of the 2.71 that the ions add to the mean permittivity, 0.52 comes from the vibration at 141 cm⁻¹ (kinetic energy 53% O and 38% K), 0.42 from that at 96 cm⁻¹ (58% K and 33% O) and 0.35 from that at 552 cm⁻¹ (59% O, 27% S and 13% B). The lowest vibration that adds 0.1 or more is at 83 cm⁻¹ (46% O, 41% K and 11% S), and adds 0.15. The polar vibrations' mean frequency, weighted by what each adds and taken over inverse squares, is 148 cm⁻¹.", "The lowest optical vibration's kinetic energy is 62% O and 32% S, and the highest one's 54% O and 46% S.", "The structure's symmetry forbids piezoelectricity."]}, "run_times": {"this_property": ["r²SCAN DFPT Γ-point phonons, permittivity and Born charges with their ground state (48 atoms, 3×3×3 k-mesh, further k-points of its own for the field's response): 2.8 min on 16 vCPUs (Intel Xeon)."]}}